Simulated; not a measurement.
{"formula": "KCoF3", "space_group": "Pm-3m", "property": "formation and cohesive energy", "units": {"formation energy": "eV per atom", "cohesive energy": "eV per atom"}, "notes": ["The measured volume is a single paper's, mostly at room temperature, and other papers' can differ from it by 1 or 2%.", "These energies are for 0 K, without zero-point motion, and without spin–orbit coupling unless their method names it.", "The starting structure is a measured one from the Crystallography Open Database, with 5 atoms in the primitive cell.", "The ground states with a U are in r²SCAN+U (U = 2.3 eV on Co) and PBE+U (U = 3.32 eV on Co).", "Each ground state has the lowest of a few collinear magnetic orders, which needn't be the real crystal's.", "A method without structure_from relaxed the crystal itself. Its time sums all of its runs on this crystal, with any search of magnetic orders. A method with structure_from starts from that ground state, whose runs its time leaves out, and so does one with relaxed_again_from, which then relaxes the crystal by its own method. Runs on elements and free atoms, which many crystals share, are mostly left out too. Machines differ, so like runs' times can differ severalfold. K-points are counted before symmetry."], "calculated": {"the local density approximation": [{"method": "LDA", "program": "our DFT code", "notes": ["The ground state's runs didn't search the filling of the open d or f shell, so a state of lower energy, perhaps with a gap, may have been missed.", "Its PAW files were made for PBE, and in tests two programs' LDA formation energies typically differed by 0.01 eV per atom, and by 0.02 in oxides."], "values": {"formation energy": -2.316}, "volume_above_measured_percent": -9.2, "magnetic_order": "antiferromagnetic", "vCPU_hours": 0.42, "longest_run": "Our DFT code, LDA relaxation (10 atoms, 300 k-points, spin-polarised, 6 steps): 28 s on 16 vCPUs (AMD EPYC)"}], "GGAs": [{"method": "BLYP", "program": "our DFT code", "values": {"formation energy": -2.345}, "volume_above_measured_percent": 6.2, "magnetic_order": "antiferromagnetic", "vCPU_hours": 1.3, "longest_run": "Our DFT code, BLYP relaxation (5 atoms, 1,372 k-points, spin-polarised, 4 steps): 81 s on 16 vCPUs (Intel Xeon)"}, {"method": "PBE", "program": "our DFT code", "values": {"formation energy": -2.197}, "volume_above_measured_percent": 3.3, "magnetic_order": "antiferromagnetic, undecided", "vCPU_hours": 9.9, "longest_run": "Our DFT code, PBE relaxation (20 atoms, 324 k-points, spin-polarised, 7 steps): 11 min on 16 vCPUs (AMD EPYC)"}, {"method": "revPBE", "program": "our DFT code", "values": {"formation energy": -2.114}, "volume_above_measured_percent": 8.3, "magnetic_order": "antiferromagnetic", "vCPU_hours": 2.4, "longest_run": "Our DFT code, revPBE single point with band energies (10 atoms, 7×7×7 k-mesh, bands at 29 k-points, spin-polarised): 74 s on 16 vCPUs (Intel Xeon)"}, {"method": "RPBE", "program": "our DFT code", "values": {"formation energy": -2.132}, "volume_above_measured_percent": 9.9, "magnetic_order": "antiferromagnetic, undecided", "vCPU_hours": 2.8, "longest_run": "Our DFT code, RPBE relaxation (10 atoms, 240 k-points, spin-polarised, 7 steps): 2.9 min on 16 vCPUs (AMD EPYC)"}], "GGAs with dispersion forces": [{"method": "BEEF-vdW", "program": "VASP 6.6.1", "values": {"formation energy": -2.373}, "volume_above_measured_percent": 7.3, "magnetic_order": "antiferromagnetic"}, {"method": "optB86b-vdW", "program": "VASP 6.6.1", "values": {"formation energy": -2.323}, "volume_above_measured_percent": -0.8, "magnetic_order": "antiferromagnetic"}, {"method": "optB88-vdW", "program": "VASP 6.6.1", "values": {"formation energy": -2.422}, "volume_above_measured_percent": 0.0, "magnetic_order": "antiferromagnetic"}, {"method": "PBE+D3", "program": "our DFT code", "values": {"formation energy": -2.225}, "volume_above_measured_percent": 1.1, "magnetic_order": "antiferromagnetic, undecided", "vCPU_hours": 5.7, "longest_run": "Our DFT code, PBE+D3 relaxation (10 atoms, 9×9×9 k-mesh, spin-polarised, 10 steps): 15 min on 16 vCPUs (Intel Xeon)"}, {"method": "rev-vdW-DF2", "program": "VASP 6.6.1", "values": {"formation energy": -2.301}, "volume_above_measured_percent": -0.3, "magnetic_order": "antiferromagnetic"}, {"method": "revPBE+D3", "program": "our DFT code", "values": {"formation energy": -2.162}, "volume_above_measured_percent": 3.9, "magnetic_order": "antiferromagnetic, undecided", "vCPU_hours": 2.7, "longest_run": "Our DFT code, revPBE+D3 relaxation (10 atoms, 300 k-points, spin-polarised, 8 steps): 2.6 min on 16 vCPUs (AMD EPYC)"}, {"method": "rVV10", "program": "VASP 6.6.1", "values": {"formation energy": -2.388}, "volume_above_measured_percent": 1.3, "magnetic_order": "antiferromagnetic"}, {"method": "vdW-DF-cx", "program": "VASP 6.6.1", "values": {"formation energy": -2.235}, "volume_above_measured_percent": -1.1, "magnetic_order": "antiferromagnetic"}, {"method": "vdW-DF2", "program": "VASP 6.6.1", "values": {"formation energy": -2.569}, "volume_above_measured_percent": 6.3, "magnetic_order": "antiferromagnetic"}, {"method": "vdW-DF3-opt2", "program": "VASP 6.6.1", "values": {"formation energy": -2.324}, "volume_above_measured_percent": -1.3, "magnetic_order": "antiferromagnetic"}], "meta-GGAs": [{"method": "LAK", "program": "VASP 6.6.1", "values": {"formation energy": -2.818}, "volume_above_measured_percent": 0.0, "magnetic_order": "antiferromagnetic"}, {"method": "MS2", "program": "VASP 6.6.1", "values": {"formation energy": -2.371}, "volume_above_measured_percent": -0.6, "magnetic_order": "antiferromagnetic", "notes_on_the_results": {"notes": ["Its formation energy is from bcc K (space group Im-3m), ferromagnetic fcc Co (space group Fm-3m, not its usual form) and F₂ molecules."]}}, {"method": "revTPSS", "program": "VASP 6.6.1", "notes": ["In our tests this functional took one or more elements, which it isn't run on, to energies that seem too low by over 0.1 eV per atom. A compound could do the same."], "values": {"formation energy": -2.156}, "volume_above_measured_percent": 0.4, "magnetic_order": "antiferromagnetic, undecided"}, {"method": "r²SCAN", "program": "our DFT code", "values": {"formation energy": -2.621, "cohesive energy": 4.26}, "volume_above_measured_percent": -1.4, "magnetic_order": "antiferromagnetic", "vCPU_hours": 1.6, "longest_run": "Our DFT code, r²SCAN relaxation (10 atoms, 4×4×4 k-mesh, spin-polarised, 11 steps): 89 s on 16 vCPUs (AMD EPYC)", "notes_on_the_results": {"notes": ["Its formation energy is from bcc K (space group Im-3m), ferromagnetic fcc Co (space group Fm-3m, lower in r²SCAN than its usual form) and F₂ molecules."]}}, {"method": "r²SCAN", "program": "VASP 6.6.1", "values": {"formation energy": -2.635, "cohesive energy": 4.25}, "volume_above_measured_percent": -1.4, "magnetic_order": "antiferromagnetic", "notes_on_the_results": {"notes": ["Its formation energy is from bcc K (space group Im-3m), ferromagnetic fcc Co (space group Fm-3m, lower in r²SCAN than its usual form) and F₂ molecules."]}}, {"method": "r²SCAN+D3", "program": "our DFT code", "values": {"formation energy": -2.638}, "volume_above_measured_percent": -2.4, "magnetic_order": "antiferromagnetic", "vCPU_hours": 1.4, "longest_run": "Our DFT code, r²SCAN+D3 relaxation (10 atoms, 4×4×4 k-mesh, spin-polarised, 20 steps): 74 s on 16 vCPUs (AMD EPYC)"}, {"method": "r²SCAN+D4", "program": "our DFT code", "values": {"formation energy": -2.63}, "volume_above_measured_percent": -2.0, "magnetic_order": "antiferromagnetic", "vCPU_hours": 1.3, "longest_run": "Our DFT code, r²SCAN+D4 single point (10 atoms, 648 k-points, spin-polarised): 56 s on 4 vCPUs (AMD EPYC)"}, {"method": "r²SCAN+rVV10", "program": "our DFT code", "values": {"formation energy": -2.652, "cohesive energy": 4.37}, "volume_above_measured_percent": -2.8, "magnetic_order": "antiferromagnetic", "vCPU_hours": 1.6, "longest_run": "Our DFT code, r²SCAN+rVV10 single point (10 atoms, 108 k-points, spin-polarised, light settings): 2.2 min on 4 vCPUs (AMD EPYC)", "notes_on_the_results": {"notes": ["Its formation energy is from bcc K (space group Im-3m), ferromagnetic fcc Co (space group Fm-3m, lower in r²SCAN+rVV10 than its usual form) and F₂ molecules."]}}, {"method": "r²SCAN-L", "program": "VASP 6.6.1", "notes": ["In our tests this functional took one or more elements, which it isn't run on, to energies that seem too low by over 0.1 eV per atom. A compound could do the same."], "values": {"formation energy": -2.442}, "volume_above_measured_percent": -0.6, "magnetic_order": "antiferromagnetic", "notes_on_the_results": {"notes": ["Its formation energy is from bcc K (space group Im-3m), ferromagnetic fcc Co (space group Fm-3m, not its usual form) and F₂ molecules."]}}], "functionals with a Hubbard U": [{"method": "PBE+U", "program": "our DFT code", "is_fitted_to_such_measurements": true, "notes": ["The reference energies of O₂, F₂, Cl₂ and each metal with a U, and most values of U, were fitted to measured formation enthalpies, which may have included this crystal's."], "values": {"formation energy": -2.663}, "volume_above_measured_percent": 4.9, "magnetic_order": "antiferromagnetic", "vCPU_hours": 0.6, "longest_run": "Our DFT code, PBE+U relaxation (10 atoms, 4×4×4 k-mesh, spin-polarised, 17 steps): 1.8 min on 4 vCPUs (AMD EPYC)"}, {"method": "r²SCAN+U", "program": "our DFT code", "is_fitted_to_such_measurements": true, "notes": ["The reference energies of O₂, F₂, Cl₂ and each metal with a U, and most values of U, were fitted to measured formation enthalpies, which may have included this crystal's."], "values": {"formation energy": -2.694}, "volume_above_measured_percent": -0.5, "magnetic_order": "antiferromagnetic", "vCPU_hours": 2.7, "longest_run": "Our DFT code, r²SCAN+U single point (10 atoms, 4×4×4 k-mesh, spin-polarised): 3.1 min on 4 vCPUs (AMD EPYC)"}], "hybrid functionals": [{"method": "B3LYP", "program": "our DFT code", "values": {"formation energy": -2.791}, "volume_above_measured_percent": 3.2, "magnetic_order": "antiferromagnetic", "vCPU_hours": 5.2, "longest_run": "Our DFT code, B3LYP single point (10 atoms, 5×5×5 k-mesh, spin-polarised): 3.0 min on 16 vCPUs (AMD EPYC)"}, {"method": "HSE06", "program": "our DFT code", "values": {"formation energy": -2.714}, "volume_above_measured_percent": 1.0, "magnetic_order": "antiferromagnetic", "vCPU_hours": 5.6, "longest_run": "Our DFT code, HSE06 single point with band energies (10 atoms, 5×5×5 k-mesh, bands at 7 k-points, spin-polarised): 3.2 min on 16 vCPUs (AMD EPYC)"}, {"method": "HSE06+D3", "program": "our DFT code", "values": {"formation energy": -2.744}, "volume_above_measured_percent": -1.6, "magnetic_order": "antiferromagnetic", "vCPU_hours": 5.3, "longest_run": "Our DFT code, HSE06+D3 relaxation (5 atoms, 128 k-points, spin-polarised, 5 steps): 3.5 min on 16 vCPUs (AMD EPYC)"}, {"method": "HSEsol", "program": "our DFT code", "values": {"formation energy": -2.697}, "volume_above_measured_percent": -3.3, "magnetic_order": "antiferromagnetic", "vCPU_hours": 5.7, "longest_run": "Our DFT code, HSEsol relaxation (5 atoms, 128 k-points, spin-polarised, 5 steps): 5.4 min on 16 vCPUs (AMD EPYC)"}, {"method": "PBE0", "program": "our DFT code", "values": {"formation energy": -2.727}, "volume_above_measured_percent": 0.9, "magnetic_order": "antiferromagnetic", "vCPU_hours": 5.9, "longest_run": "Our DFT code, PBE0 single point with band energies (10 atoms, 5×5×5 k-mesh, bands at 7 k-points, spin-polarised): 3.5 min on 16 vCPUs (AMD EPYC)"}, {"method": "r²SCAN0", "program": "our DFT code", "values": {"formation energy": -3.012}, "volume_above_measured_percent": -2.1, "magnetic_order": "antiferromagnetic", "vCPU_hours": 5.5, "longest_run": "Our DFT code, r²SCAN0 relaxation (5 atoms, 128 k-points, spin-polarised, 5 steps): 3.8 min on 16 vCPUs (AMD EPYC)", "notes_on_the_results": {"notes": ["Its formation energy is from bcc K (space group Im-3m), hcp Co (space group P6_3/mmc, antiferromagnetic in the lowest state that our search found in r²SCAN0, unlike the real metal) and F₂ molecules."]}}, {"method": "r²SCANh", "program": "our DFT code", "values": {"formation energy": -2.787}, "volume_above_measured_percent": -1.7, "magnetic_order": "antiferromagnetic", "vCPU_hours": 5.8, "longest_run": "Our DFT code, r²SCANh single point with band energies (10 atoms, 5×5×5 k-mesh, bands at 5 k-points, spin-polarised): 3.5 min on 16 vCPUs (AMD EPYC)"}]}, "without_a_value": [{"methods": ["PBEsol in our DFT code"], "why": "It gave no result. The electrons settled in another state when the bands were calculated."}, {"methods": ["AM05 in VASP"], "why": "It ran, and gave no value of this that we count. Its report says: Elemental F couldn't be calculated in AM05, so there is no formation energy."}, {"methods": ["SCAN in VASP"], "why": "Our set-up doesn't run it."}, {"methods": ["OFR2 in VASP"], "why": "Our set-up doesn't run it."}]}